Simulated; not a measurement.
{"formula": "C8H15ClN2O", "space_group": "P-1", "property": "electric field gradients and quadrupole couplings", "method": {"name": "r²SCAN+rVV10", "program": "dft", "known_error": "In our tests on 74 crystals, 83 quadrupole couplings of various elements lay typically 10% from the measured ones, and within 25% four times in five, though small ones can be far off."}, "notes": ["The gradients are for atoms at rest. Vzz is the tensor's principal value of largest size. A coupling is the size of eQVzz/h, for the isotope's tabulated quadrupole moment Q (Stone, IAEA, INDC(NDS)-0833, 2021). A site's number counts its element's sites in the structure's order.", "Our tests had no ²H, and no ¹⁴N in a molecule. Where water or a CH₃, NH₃ or NH₄ group turns, a measured coupling is an average, and can be far smaller.", "The remaining notes are on the crystal's structure and ground state.", "In a crystal of molecules, the gap in r²SCAN+rVV10 was typically 35 to 45% narrower than by G₀W₀ in our tests."], "caution": "Some of these results are doubtful; see the notes after them.", "structure": {"cell": {"a": 7.215, "b": 7.295, "c": 10.06, "alpha": 81.02, "beta": 73.85, "gamma": 66.68}, "sites": [["C", "2i", 0.1166, 0.1762, 0.1215], ["C", "2i", 0.1734, 0.8955, 0.7463], ["C", "2i", 0.2064, 0.6128, 0.1526], ["C", "2i", 0.2077, 0.6649, 0.453], ["C", "2i", 0.2571, 0.455, 0.2622], ["C", "2i", 0.2982, 0.296, 0.4659], ["C", "2i", 0.3284, 0.1622, 0.1288], ["C", "2i", 0.3385, 0.1575, 0.3755], ["H", "2i", 0.0124, 0.3324, 0.1098], ["H", "2i", 0.0383, 0.6707, 0.1604], ["H", "2i", 0.1355, 0.0983, 0.0306], ["H", "2i", 0.1179, 0.7915, 0.3949], ["H", "2i", 0.18, 0.9725, 0.8293], ["H", "2i", 0.1235, 0.6622, 0.5609], ["H", "2i", 0.2258, 0.9666, 0.6474], ["H", "2i", 0.2747, 0.7373, 0.7511], ["H", "2i", 0.2535, 0.7332, 0.1633], ["H", "2i", 0.2847, 0.552, 0.0504], ["H", "2i", 0.3009, 0.2859, 0.5742], ["H", "2i", 0.3567, 0.6761, 0.4455], ["H", "2i", 0.3851, -0.0027, 0.3853], ["H", "2i", 0.3948, 0.2338, 0.0347], ["H", "2i", 0.4317, 0.0065, 0.1399], ["O", "2i", 0.033, 0.0846, 0.2455], ["N", "2i", 0.2472, 0.4792, 0.3939], ["N", "2i", 0.3134, 0.2582, 0.2502], ["Cl", "2i", 0.3356, 0.3432, 0.7887]], "relaxed_in": "r²SCAN+rVV10", "starting_structure": "a measured one from the Crystallography Open Database"}, "values": {"sites": {"C1": {"Vzz_1e21_V_per_m2": 3.63, "asymmetry": 0.31}, "C2": {"Vzz_1e21_V_per_m2": 4.0, "asymmetry": 0.14}, "C3": {"Vzz_1e21_V_per_m2": 1.74, "asymmetry": 0.17}, "C4": {"Vzz_1e21_V_per_m2": 4.12, "asymmetry": 0.02}, "C5": {"Vzz_1e21_V_per_m2": -1.85, "asymmetry": 0.16}, "C6": {"Vzz_1e21_V_per_m2": -2.78, "asymmetry": 0.41}, "C7": {"Vzz_1e21_V_per_m2": 4.1, "asymmetry": 0.3}, "C8": {"Vzz_1e21_V_per_m2": -2.48, "asymmetry": 0.5}, "H1": {"Vzz_1e21_V_per_m2": 2.49, "asymmetry": 0.05, "isotope": "2H", "quadrupole_coupling_size_MHz": 0.172, "highest_NQR_line_MHz": 0.131}, "H2": {"Vzz_1e21_V_per_m2": 2.54, "asymmetry": 0.04, "isotope": "2H", "quadrupole_coupling_size_MHz": 0.176, "highest_NQR_line_MHz": 0.133}, "H3": {"Vzz_1e21_V_per_m2": 2.63, "asymmetry": 0.05, "isotope": "2H", "quadrupole_coupling_size_MHz": 0.182, "highest_NQR_line_MHz": 0.139}, "H4": {"Vzz_1e21_V_per_m2": 2.72, "asymmetry": 0.1, "isotope": "2H", "quadrupole_coupling_size_MHz": 0.188, "highest_NQR_line_MHz": 0.146}, "H5": {"Vzz_1e21_V_per_m2": 2.66, "asymmetry": 0.09, "isotope": "2H", "quadrupole_coupling_size_MHz": 0.184, "highest_NQR_line_MHz": 0.142}, "H6": {"Vzz_1e21_V_per_m2": 2.73, "asymmetry": 0.09, "isotope": "2H", "quadrupole_coupling_size_MHz": 0.189, "highest_NQR_line_MHz": 0.146}, "H7": {"Vzz_1e21_V_per_m2": 2.82, "asymmetry": 0.09, "isotope": "2H", "quadrupole_coupling_size_MHz": 0.195, "highest_NQR_line_MHz": 0.15}, "H8": {"Vzz_1e21_V_per_m2": 2.54, "asymmetry": 0.08, "isotope": "2H", "quadrupole_coupling_size_MHz": 0.176, "highest_NQR_line_MHz": 0.135}, "H9": {"Vzz_1e21_V_per_m2": 2.76, "asymmetry": 0.07, "isotope": "2H", "quadrupole_coupling_size_MHz": 0.191, "highest_NQR_line_MHz": 0.146}, "H10": {"Vzz_1e21_V_per_m2": 2.72, "asymmetry": 0.06, "isotope": "2H", "quadrupole_coupling_size_MHz": 0.188, "highest_NQR_line_MHz": 0.144}, "H11": {"Vzz_1e21_V_per_m2": 2.54, "asymmetry": 0.11, "isotope": "2H", "quadrupole_coupling_size_MHz": 0.176, "highest_NQR_line_MHz": 0.136}, "H12": {"Vzz_1e21_V_per_m2": 2.71, "asymmetry": 0.09, "isotope": "2H", "quadrupole_coupling_size_MHz": 0.187, "highest_NQR_line_MHz": 0.145}, "H13": {"Vzz_1e21_V_per_m2": 2.91, "asymmetry": 0.1, "isotope": "2H", "quadrupole_coupling_size_MHz": 0.201, "highest_NQR_line_MHz": 0.156}, "H14": {"Vzz_1e21_V_per_m2": 2.61, "asymmetry": 0.08, "isotope": "2H", "quadrupole_coupling_size_MHz": 0.18, "highest_NQR_line_MHz": 0.139}, "H15": {"Vzz_1e21_V_per_m2": 2.47, "asymmetry": 0.1, "isotope": "2H", "quadrupole_coupling_size_MHz": 0.171, "highest_NQR_line_MHz": 0.132}, "O": {"Vzz_1e21_V_per_m2": -18.9, "asymmetry": 0.89, "isotope": "17O", "quadrupole_coupling_size_MHz": 11.7, "highest_NQR_line_MHz": 3.15}, "N1": {"Vzz_1e21_V_per_m2": -4.69, "asymmetry": 0.11, "isotope": "14N", "quadrupole_coupling_size_MHz": 2.32, "highest_NQR_line_MHz": 1.8}, "N2": {"Vzz_1e21_V_per_m2": -4.61, "asymmetry": 0.13, "isotope": "14N", "quadrupole_coupling_size_MHz": 2.28, "highest_NQR_line_MHz": 1.79}, "Cl": {"Vzz_1e21_V_per_m2": 0.55, "asymmetry": 0.78, "Vzz_axis": "at 23° to the line to its nearest atom, an H", "isotope": "35Cl", "quadrupole_coupling_size_MHz": 1.09, "highest_NQR_line_MHz": 0.599}}}, "ground_state": {"method": "r²SCAN+rVV10", "program": "dft", "energy_above_hull_meV_per_atom": 173, "magnetic_order": "none"}, "notes_on_the_results": {"notes": ["By Löwdin's projections, Cl's p orbital along the axis of Vzz holds 1.91 electrons, and the two across it 1.92 each on average. These counts move charge from anions to cations, so they compare only between sites with like neighbours, and to about 0.03 electron. In our tests an imbalance of under 0.2 electron followed the gradient poorly.", "Where the asymmetry is near 1, Vzz's sign and axis say little.", "The remaining notes are on the crystal's structure and ground state.", "Its volume ends 6% smaller than in the measured structure from which it began. The calculation leaves out thermal and zero-point expansion."]}, "run_times": {"this_property": ["r²SCAN+rVV10 single point with electric field gradients (54 atoms, 90 k-points): 17 s on 16 vCPUs (AMD EPYC).", "r²SCAN+rVV10 single point (54 atoms, 90 k-points): 29 s on 16 vCPUs (AMD EPYC).", "Together these used 12 vCPU-minutes."]}}